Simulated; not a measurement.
{"material": "amorphous As₂₈Ge₈Se₅₉S₅", "nominal_atomic_percent": {"As": 28.0, "Ge": 8.0, "S": 5.0, "Se": 59.0}, "how_its_cells_were_made": "A learned potential (a NEP) cooled 6 melts of about 100 atoms (starting temperature 1200 K) at 0.7 K/ps, under 0.3 GPa, and another, PET-MAD, annealed them. VASP, in r²SCAN+rVV10 without spin, then relaxed each glass's atoms and volume at 0 K. The melts were cooled under a load, which was chosen to bring six trial glasses near their measured densities. So fast a quench leaves more disorder than a real glass has, and the composition may really crystallise or unmix.", "cell": "Number 6 of 6. One cell's values scatter about the glass's.", "atoms_in_the_cell": {"As": 28, "Ge": 8, "S": 5, "Se": 59}, "structure": {"method": "A learned potential's quench, last relaxed in r²SCAN+rVV10 by our DFT code.", "cubic_cell_side_angstrom": 14.313, "positions_angstrom": {"As": [[2.31, 0.8, 12.64], [0.01, 13.41, 3.35], [11.5, 14.23, 7.79], [5.32, 12.87, 9.07], [10.69, 9.97, 7.77], [1.47, 11.42, 8.86], [10.71, 4.56, 2.56], [3.81, 7.56, 13.38], [1.63, 7.85, 8.73], [1.92, 4.4, 7.38], [13.81, 8.62, 13.03], [7.95, 13.47, 7.24], [5.84, 9.24, 10.83], [13.99, 9.52, 6.68], [1.99, 0.54, 7.68], [10.45, 3.94, 13.51], [9.33, 0.7, 0.77], [5.81, 0.22, 0.07], [14.25, 2.36, 10.91], [1.9, 7.79, 2.0], [4.75, 10.92, 2.93], [1.31, 7.69, 6.29], [11.09, 10.78, 12.61], [6.27, 5.66, 12.44], [8.88, 8.5, 12.77], [3.62, 2.2, 5.17], [10.38, 13.6, 10.99], [8.77, 0.45, 4.05]], "Ge": [[9.22, 3.28, 6.63], [8.73, 6.83, 6.49], [6.63, 8.41, 3.95], [4.92, 2.49, 11.82], [12.05, 11.8, 4.94], [11.4, 3.01, 9.43], [2.99, 13.4, 1.76], [11.45, 7.9, 0.84]], "S": [[3.6, 9.61, 4.47], [6.08, 0.6, 12.16], [3.69, 8.59, 11.37], [7.14, 14.27, 9.19], [12.18, 13.17, 9.65]], "Se": [[12.97, 9.73, 0.76], [2.44, 12.04, 11.01], [11.95, 2.05, 11.55], [10.43, 1.77, 5.22], [4.17, 1.57, 7.47], [1.35, 1.48, 5.55], [4.97, 8.28, 5.64], [8.96, 2.03, 13.14], [4.36, 13.2, 3.68], [3.14, 9.74, 8.35], [2.55, 12.6, 7.01], [14.23, 4.74, 10.25], [7.01, 10.73, 3.66], [11.98, 12.99, 2.89], [11.92, 3.17, 0.97], [13.24, 13.12, 6.55], [0.05, 5.67, 6.54], [6.39, 11.63, 7.28], [3.39, 4.57, 5.44], [6.9, 0.65, 5.52], [2.26, 1.38, 1.93], [8.77, 8.58, 8.13], [3.9, 6.37, 2.25], [5.87, 11.62, 11.11], [7.99, 1.98, 2.39], [9.2, 8.77, 0.84], [9.44, 11.35, 10.94], [0.84, 6.07, 0.61], [8.58, 6.16, 12.03], [8.75, 7.41, 4.2], [9.96, 10.97, 5.6], [13.59, 10.07, 4.38], [10.52, 5.26, 6.47], [4.26, 12.66, 14.2], [1.12, 11.98, 1.7], [1.86, 6.23, 12.79], [12.83, 2.01, 7.82], [14.25, 1.05, 1.98], [13.04, 10.14, 11.31], [11.93, 6.99, 13.03], [9.21, 5.28, 0.82], [6.27, 4.01, 10.64], [12.12, 8.12, 7.23], [11.98, 5.26, 9.8], [3.04, 1.86, 10.54], [6.34, 4.24, 0.09], [6.76, 5.8, 7.27], [5.77, 7.68, 1.83], [3.12, 5.99, 8.83], [0.66, 2.45, 13.2], [12.04, 6.63, 2.75], [6.59, 9.15, 13.13], [9.16, 2.57, 8.93], [7.79, 13.21, 0.26], [2.6, 9.29, 0.31], [6.92, 3.67, 6.16], [0.76, 13.45, 11.87], [11.53, 13.13, 13.05], [4.17, 3.51, 13.84]]}}, "density": {"method": "The volume that VASP's r²SCAN+rVV10 gave after the learned potential's quench.", "known_error": "It was about 4% under the measured density in 32 chalcogenide glasses and films.", "g_per_cm3": 4.25}, "thermal_conductivity": {"method": "Calculated by the harmonic theory of Allen and Feldman, in r²SCAN+rVV10 without spin, by our plane-wave PAW DFT code. That relaxed the cell's atoms again at its volume, to 0.003 eV/Å, and found its force constants by perturbation theory, at 300 eV and Γ. They were interpolated to 4×4×4 wavevectors, with the long-ranged forces of the Born charges. A mode's diffusivity sums its couplings to the others by the heat flux, and we gave that sum's delta function a Gaussian's standard deviation of 0.41 meV, which is four spacings of the lower half of the modes. The modes have Bose–Einstein statistics, and the structure is frozen at every temperature. Anharmonicity, the long free paths of sound waves, any electrons' heat and a film's interfaces are left out.", "known_error": "It usually reads low, and it failed its check on changes. For about 35 chalcogenide glasses and films at room temperature, it gave a median of about 0.75 of the measured value, and 0.6 to 1.15 for eight in ten. Most bulk selenides read about 0.7, as did Ge₂Sb₂Te₅, the best-measured film, while one laboratory's films and two Te-rich glasses mostly read high. It followed the changes among bulk Ge–Ga–Se glasses, but among like tellurides it did worse than assuming none. Other temperatures are unchecked, and many such glasses soften or crystallise below 600 K.", "at_300_k_w_per_m_k": 0.139, "along_x_y_and_z_at_300_k_w_per_m_k": [0.143, 0.159, 0.115], "by_temperature_w_per_m_k": {"100 K": 0.125, "150 K": 0.133, "200 K": 0.136, "250 K": 0.138, "300 K": 0.139, "400 K": 0.14, "500 K": 0.141, "600 K": 0.141}}, "dielectric_response": {"method": "Perturbation theory in r²SCAN+rVV10 by our DFT code, on one shifted k-point, with the ions' part from the harmonic modes at Γ. One soft mode can dominate that part in a cell.", "known_error": "These weren't checked against measurements, and defect levels in a quenched cell's gap can inflate them. In 99 chalcogenide cells the electronic constant was a median 6% above that of a method in VASP, and the static one 9%.", "electronic_dielectric_constant": 7.07, "static_dielectric_constant": 9.59, "mean_born_charges_e": {"As": 1.69, "Ge": 2.4, "S": -1.3, "Se": -1.02}}, "run_times": ["r²SCAN+rVV10 relaxation, perturbation theory with a field and Allen–Feldman sums in our DFT code (100 atoms): 1,424 s on 16 vCPUs (AMD EPYC)."]}